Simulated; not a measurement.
{"material": "Mo₀.₅W₀.₅S₂ on PtSeS", "family": "stacked monolayers of transition-metal dichalcogenides", "design": {"first": "PtSeS", "second": "Mo0.5W0.5S2"}, "what": "The band offsets of one monolayer on another. The barrier for an electron is the second sheet's conduction edge less the first's, and for a hole the first's valence edge less the second's. Where a sheet's two faces are of different elements, the one named last faces the other sheet. A polar sheet's free structure may be given either way up. No sheet's stability was tested. Structures are Cartesian, in Å.", "method": "Each free sheet is relaxed in r²SCAN+rVV10 within its structure type, after a rough relaxation in PBEsol. Its band edges against the vacuum are HSE06's, with r²SCAN's shift by spin–orbit coupling. A slightly strained common cell, relaxed in r²SCAN+rVV10, adds the dipole that joining makes. It stands for a twisted or incommensurate stack, on which the spacing and binding depend. The sheets' mixing of states and screening of each other are left out, as are excitons, and an alloy is one ordered cell. All is in VASP, without spin polarisation.", "check_against_measurements": {"summary": "Five measured barriers for electrons, all between dichalcogenides of Mo, W or Pt, were missed by 0.07 eV on average, and the difference between two that share a sheet by 0.13 eV, against 0.29 for predicting no change. Three are differences of excitons' energies that neglect their binding, so are probably too small (Baranowski 2017, Catanzaro 2023, Zhao 2024), one is converted from a valence offset (Li 2021, with Goryca 2019's gaps), and the only one from tunnelling spectra was missed by 0.26 eV (Zhang 2025). No polar sheet, no sheet of Zr, Hf or Pd, and no gap or binding energy was checked.", "properties": {"barrier for electrons": {"bar": "missed, with only five measured junctions and four independent changes, where it asks for six of each (their error in a change was 0.13 eV, against 0.29 for predicting none)", "least_change_taken_as_resolved": "0.3 eV"}}, "failed": {"barrier for holes": "an error in a change of 1.12 eV, against a bar of 0.35 and 1.07 for predicting no change, mostly through three doubtful measurements among nine"}}, "first": {"name": "PtSeS", "formula": "PtSeS", "structure_type": "octahedra, like CdI₂", "edges_against_the_facing_vacuum_eV": {"r2SCAN": {"valence": -6.623, "conduction": -4.838}, "HSE06": {"valence": -6.923, "conduction": -4.655}, "HSE06_with_spin_orbit_shift": {"valence": -6.786, "conduction": -4.675}}, "edges_in_this_cell's_zone": ["Γ", "0.45 Å⁻¹ from Γ"], "gap_eV": 2.111, "least_direct_gap_eV": 2.29, "vacuum_rise_from_far_to_facing_side_eV": 0.744, "before_relaxing": {"symbols": ["S", "Pt", "Se"], "cell": [[3.4463, 0.0, 0.0], [-1.72315, 2.984583, 0.0], [0.0, 0.0, 16.970596]], "positions": [[-0.0, 1.989722, 7.0], [0.0, 0.0, 8.359818], [1.72315, 0.994861, 9.970596]]}, "relaxed": {"symbols": ["S", "Pt", "Se"], "cell": [[3.606292, 0.0, 0.0], [-1.803146, 3.12314, 0.0], [0.0, 0.0, 16.576884]], "positions": [[-0.0, 2.082093, 7.0], [-0.0, 0.0, 8.224162], [1.803146, 1.041047, 9.576884]]}}, "second": {"name": "Mo0.5W0.5S2", "formula": "MoWS4", "structure_type": "trigonal prisms, with the metals ordered in a 2×2 cell", "edges_against_the_facing_vacuum_eV": {"r2SCAN": {"valence": -6.015, "conduction": -4.175}, "HSE06": {"valence": -6.237, "conduction": -4.026}, "HSE06_with_spin_orbit_shift": {"valence": -6.098, "conduction": -4.047}}, "edges_in_this_cell's_zone": ["K", "K"], "gap_eV": 2.051, "least_direct_gap_eV": 2.051, "vacuum_rise_from_far_to_facing_side_eV": 0.0, "before_relaxing": {"symbols": ["S", "Mo", "S", "S", "Mo", "S", "S", "W", "S", "S", "W", "S"], "cell": [[6.3142, 0.0, 0.0], [-3.1571, 5.468258, 0.0], [0.0, 0.0, 17.153204]], "positions": [[-0.0, 1.822753, 7.0], [0.0, 0.0, 8.576602], [-0.0, 1.822753, 10.153204], [-1.57855, 4.556881, 7.0], [-1.57855, 2.734129, 8.576602], [-1.57855, 4.556881, 10.153204], [3.1571, 1.822753, 7.0], [3.1571, 0.0, 8.576602], [3.1571, 1.822753, 10.153204], [1.57855, 4.556881, 7.0], [1.57855, 2.734129, 8.576602], [1.57855, 4.556881, 10.153204]]}, "relaxed": {"symbols": ["S", "Mo", "S", "S", "Mo", "S", "S", "W", "S", "S", "W", "S"], "cell": [[6.349885, 0.000298, 0.0], [-3.174685, 5.498715, 0.0], [0.0, 0.0, 17.119215]], "positions": [[0.002468, 1.83433, 7.0], [0.004849, 0.0028, 8.559608], [0.002468, 1.83433, 10.119215], [-1.584874, 4.583688, 7.0], [-1.582493, 2.752157, 8.559608], [-1.584874, 4.583688, 10.119215], [3.172849, 1.831845, 7.001734], [-0.004997, 5.49583, 8.559608], [3.172849, 1.831845, 10.117481], [1.585507, 4.581203, 7.001734], [1.582345, 2.746472, 8.559608], [1.585507, 4.581203, 10.117481]]}}, "alignment": "type II, with electrons in PtSeS and holes in Mo₀.₅W₀.₅S₂, 1.46 eV apart", "barriers_from_first_into_second_eV": {"electron": 0.594, "hole": -0.654}, "stack": {"principal_strains": [[-0.0116, -0.0116], [0.012, 0.012]], "spacing_A": 3.363, "rigid_binding_meV_per_A2": 16.0, "rise_of_second_sheet_by_the_dipole_eV": -0.034, "before_relaxing": {"symbols": ["S", "Pt", "Se", "S", "Pt", "Se", "S", "Pt", "Se", "S", "Pt", "Se", "S", "Pt", "Se", "S", "Pt", "Se", "S", "Pt", "Se", "S", "Pt", "Se", "S", "Pt", "Se", "S", "Pt", "Se", "S", "Pt", "Se", "S", "Pt", "Se", "S", "Pt", "Se", "S", "Mo", "S", "S", "Mo", "S", "S", "W", "S", "S", "W", "S", "S", "Mo", "S", "S", "Mo", "S", "S", "W", "S", "S", "W", "S", "S", "Mo", "S", "S", "Mo", "S", "S", "W", "S", "S", "W", "S", "S", "Mo", "S", "S", "Mo", "S", "S", "W", "S", "S", "W", "S"], "cell": [[12.852112, 0.0, 0.0], [-6.425546, 11.129962, 0.0], [0.0, 0.0, 23.098099]], "positions": [[-1.482531, 8.846893, 9.576884], [-2.965401, 10.273811, 8.352722], [-3.459804, 8.276125, 7.0], [1.977614, 7.990742, 9.576884], [0.494744, 9.41766, 8.352722], [0.00034, 7.419974, 7.0], [5.437759, 7.134591, 9.576884], [3.954889, 8.561509, 8.352722], [3.460485, 6.563823, 7.0], [8.897904, 6.27844, 9.576884], [7.415033, 7.705358, 8.352722], [6.92063, 5.707672, 7.0], [-0.494064, 5.422289, 9.576884], [-1.976934, 6.849207, 8.352722], [-2.471337, 4.851521, 7.0], [2.966081, 4.566138, 9.576884], [1.483211, 5.993056, 8.352722], [0.988807, 3.995371, 7.0], [6.426226, 3.709987, 9.576884], [4.943356, 5.136905, 8.352722], [4.448952, 3.13922, 7.0], [9.886371, 2.853837, 9.576884], [8.4035, 4.280754, 8.352722], [7.909097, 2.283069, 7.0], [0.494403, 1.997686, 9.576884], [-0.988467, 3.424604, 8.352722], [11.369242, 1.426918, 7.0], [3.954548, 1.141535, 9.576884], [2.471678, 2.568453, 8.352722], [1.977274, 0.570767, 7.0], [7.414693, 0.285384, 9.576884], [5.931823, 1.712302, 8.352722], [-0.988127, 10.844578, 7.0], [4.449292, 10.559194, 9.576884], [9.391967, 0.856151, 8.352722], [2.472018, 9.988427, 7.0], [-4.942675, 9.703044, 9.576884], [0.0, 0.0, 8.352722], [5.932163, 9.132276, 7.0], [3.520787, 3.878595, 16.098099], [3.518376, 5.732147, 14.538491], [3.520787, 3.878595, 12.978884], [5.127173, 1.096105, 16.098099], [5.124762, 2.949657, 14.538491], [5.127173, 1.096105, 12.978884], [0.312376, 3.881261, 16.096365], [3.528346, 0.17307, 14.538491], [0.312376, 3.881261, 12.980618], [1.918762, 1.09877, 16.096365], [1.92196, 2.955561, 14.538491], [1.918762, 1.09877, 12.980618], [0.308015, 9.443576, 16.098099], [0.305603, 11.297128, 14.538491], [0.308015, 9.443576, 12.978884], [1.9144, 6.661085, 16.098099], [1.911989, 8.514638, 14.538491], [1.9144, 6.661085, 12.978884], [-2.900397, 9.446242, 16.096365], [0.315573, 5.738051, 14.538491], [-2.900397, 9.446242, 12.980618], [-1.294011, 6.663751, 16.096365], [-1.290813, 8.520542, 14.538491], [-1.294011, 6.663751, 12.980618], [9.946844, 3.878595, 16.098099], [9.944432, 5.732147, 14.538491], [9.946844, 3.878595, 12.978884], [11.553229, 1.096105, 16.098099], [11.550818, 2.949657, 14.538491], [11.553229, 1.096105, 12.978884], [6.738432, 3.881261, 16.096365], [9.954402, 0.17307, 14.538491], [6.738432, 3.881261, 12.980618], [8.344818, 1.09877, 16.096365], [8.348016, 2.955561, 14.538491], [8.344818, 1.09877, 12.980618], [6.734071, 9.443576, 16.098099], [6.731659, 11.297128, 14.538491], [6.734071, 9.443576, 12.978884], [8.340457, 6.661085, 16.098099], [8.338045, 8.514638, 14.538491], [8.340457, 6.661085, 12.978884], [3.525659, 9.446242, 16.096365], [6.741629, 5.738051, 14.538491], [3.525659, 9.446242, 12.980618], [5.132045, 6.663751, 16.096365], [5.135243, 8.520542, 14.538491], [5.132045, 6.663751, 12.980618]]}, "relaxed": {"symbols": ["S", "Pt", "Se", "S", "Pt", "Se", "S", "Pt", "Se", "S", "Pt", "Se", "S", "Pt", "Se", "S", "Pt", "Se", "S", "Pt", "Se", "S", "Pt", "Se", "S", "Pt", "Se", "S", "Pt", "Se", "S", "Pt", "Se", "S", "Pt", "Se", "S", "Pt", "Se", "S", "Mo", "S", "S", "Mo", "S", "S", "W", "S", "S", "W", "S", "S", "Mo", "S", "S", "Mo", "S", "S", "W", "S", "S", "W", "S", "S", "Mo", "S", "S", "Mo", "S", "S", "W", "S", "S", "W", "S", "S", "Mo", "S", "S", "Mo", "S", "S", "W", "S", "S", "W", "S"], "cell": [[12.852112, 0.0, 0.0], [-6.425546, 11.129962, 0.0], [0.0, 0.0, 23.081143]], "positions": [[-1.480332, 8.845841, 9.625865], [-2.96595, 10.272662, 8.381729], [-3.458659, 8.275863, 7.001575], [1.976812, 7.993794, 9.624699], [0.493643, 9.41727, 8.380683], [0.000288, 7.420416, 7.0], [5.440465, 7.138107, 9.617347], [3.95416, 8.563661, 8.380952], [3.459791, 6.564955, 7.00148], [8.902363, 6.275495, 9.61857], [7.41487, 7.706285, 8.379943], [6.920431, 5.707671, 7.002051], [-0.493489, 5.422187, 9.625043], [-1.974993, 6.848411, 8.380459], [-2.47072, 4.850977, 7.00195], [2.962246, 4.57088, 9.62113], [1.483078, 5.994433, 8.380866], [0.988575, 3.995871, 7.002447], [6.4224, 3.707517, 9.615663], [4.94232, 5.136295, 8.378964], [4.448289, 3.138549, 7.002132], [9.885416, 2.848559, 9.622573], [8.403466, 4.280428, 8.379556], [7.90893, 2.282007, 7.001918], [0.493299, 1.998107, 9.626821], [-0.987156, 3.42401, 8.383052], [11.369322, 1.426454, 7.002937], [3.951602, 1.141642, 9.623703], [2.471122, 2.567005, 8.382382], [1.977315, 0.570442, 7.002678], [7.411539, 0.2821, 9.623996], [5.93171, 1.711028, 8.379836], [-0.988488, 10.843741, 7.000886], [4.450559, 10.559546, 9.625944], [9.392416, 0.856273, 8.381869], [2.471005, 9.988371, 7.001374], [-4.938275, 9.703932, 9.624099], [-0.000124, 0.000353, 8.384427], [5.932209, 9.132932, 7.002412], [3.519599, 3.878184, 16.080531], [3.517344, 5.729871, 14.534677], [3.524064, 3.875224, 12.988558], [5.12776, 1.093441, 16.079383], [5.125198, 2.948025, 14.535704], [5.132423, 1.094416, 12.985067], [0.312009, 3.881999, 16.075977], [3.529556, 0.173922, 14.530362], [0.313001, 3.882379, 12.983905], [1.919556, 1.098947, 16.076151], [1.922367, 2.955126, 14.531028], [1.921887, 1.098994, 12.981876], [0.30736, 9.443874, 16.078149], [6.733055, 0.16665, 14.531464], [0.307645, 9.443791, 12.979419], [1.913926, 6.658919, 16.07897], [1.910515, 8.512906, 14.531268], [1.914046, 6.656415, 12.983427], [-2.900555, 9.447799, 16.076207], [0.315102, 5.738102, 14.530478], [-2.90144, 9.447876, 12.984471], [-1.292945, 6.664629, 16.0766], [-1.290591, 8.52195, 14.530565], [-1.294236, 6.667713, 12.982774], [9.946976, 3.879254, 16.080041], [-2.908057, 5.73391, 14.533527], [9.945702, 3.884818, 12.986629], [11.553637, 1.094246, 16.077971], [-1.301885, 2.949563, 14.530874], [11.552688, 1.09575, 12.980755], [6.738637, 3.881831, 16.080152], [9.955663, 0.173302, 14.530247], [6.741055, 3.883892, 12.997357], [8.34656, 1.098626, 16.077266], [8.350447, 2.956681, 14.534697], [8.348741, 1.102282, 12.984988], [6.732872, 9.444745, 16.079332], [0.304701, 0.167214, 14.529821], [6.728935, 9.442458, 12.984318], [8.340966, 6.659985, 16.081143], [-4.51629, 8.515826, 14.533605], [8.33662, 6.663008, 12.991463], [3.525059, 9.447297, 16.076432], [6.7413, 5.739153, 14.537425], [3.523271, 9.444156, 12.985146], [5.132147, 6.664344, 16.079652], [5.13437, 8.52047, 14.533113], [5.130547, 6.660439, 12.994611]]}}, "run_times": ["r²SCAN+rVV10 relaxation of a free sheet in VASP, on 9×9 k-points (3 atoms): 334 s on 16 vCPUs (Intel Xeon).", "r²SCAN and HSE06 bands of a free sheet in VASP, on 18×18 k-points (3 atoms): 274 s on 16 vCPUs (AMD EPYC).", "r²SCAN bands of a free sheet with spin–orbit coupling in VASP, on 36×36 k-points (3 atoms): 374 s on 16 vCPUs (Intel Xeon).", "r²SCAN+rVV10 relaxation of a free sheet in VASP, on 5×5 k-points (12 atoms): 887 s on 16 vCPUs (AMD EPYC).", "r²SCAN and HSE06 bands of a free sheet in VASP, on 6×6 k-points (12 atoms): 373 s on 60 vCPUs (Intel Xeon).", "r²SCAN bands of a free sheet with spin–orbit coupling in VASP, on 6×6 k-points (12 atoms): 262 s on 60 vCPUs (Intel Xeon).", "r²SCAN+rVV10 search for the stack's spacing in VASP, on 2×2 k-points (87 atoms): 4,779 s on 60 vCPUs (Intel Xeon).", "r²SCAN+rVV10 relaxation of the stack in VASP, on 2×2 k-points (87 atoms): 4,118 s on 60 vCPUs (Intel Xeon).", "r²SCAN+rVV10 energy and dipole of the stack in VASP, on 2×2 k-points (87 atoms): 765 s on 60 vCPUs (Intel Xeon).", "r²SCAN+rVV10 energy and dipole of the stack's lower sheet in VASP, on 2×2 k-points (39 atoms): 230 s on 60 vCPUs (Intel Xeon).", "r²SCAN+rVV10 energy and dipole of the stack's upper sheet in VASP, on 2×2 k-points (48 atoms): 725 s on 60 vCPUs (Intel Xeon)."]}